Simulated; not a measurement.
{"formula": "Ba2MnPt4Ga3", "space_group": "P-4m2", "property": "electric field gradients and quadrupole couplings", "method": {"name": "r²SCAN", "program": "dft", "known_error": "These runs use the DFT code's usual PAW data, as the ground state did."}, "notes": ["The gradients are for atoms at rest. Vzz is the tensor's principal value of largest size. A coupling is the size of eQVzz/h, for the isotope's tabulated quadrupole moment Q (Stone, IAEA, INDC(NDS)-0833, 2021). A site's number counts its element's sites in the structure's order.", "Spin–orbit coupling is left out, which can move the gradients at and beside Pt. In our tests it moved some heavy elements' by next to nothing, and Bi's in Bi₂Se₃ by over half.", "The gradients are those of the magnetic state, whose order, uneven filling of the orbitals or slight distortion can give a site a gradient or an asymmetry that the structure's symmetry forbids. Where it makes a site's atoms differ, the largest is given. An NQR line leaves out the hyperfine field of that order, which would split it.", "The remaining notes are on the crystal's structure and ground state.", "r²SCAN can give a metal moments that are too large, or that the real one lacks, and can choose the wrong order."], "caution": "Some of these results are doubtful; see the notes after them.", "structure": {"cell": {"a": 4.484, "c": 10.508}, "sites": [["Ba", "2g", 0, 0.5, 0.2548], ["Mn", "1a", 0, 0, 0], ["Pt", "1c", 0.5, 0.5, 0.5], ["Pt", "1d", 0, 0, 0.5], ["Pt", "2g", 0, 0.5, 0.8709], ["Ga", "1b", 0.5, 0.5, 0], ["Ga", "2g", 0, 0.5, 0.6171]], "relaxed_in": "r²SCAN", "starting_structure": "a calculated one from the Alexandria database"}, "values": {"sites": {"Ba": {"Vzz_1e21_V_per_m2": 1.69, "asymmetry": 0.6, "isotope": "137Ba", "quadrupole_coupling_size_MHz": 9.64, "highest_NQR_line_MHz": 5.1}, "Mn": {"Vzz_1e21_V_per_m2": 3.1, "asymmetry": 0.0, "isotope": "55Mn", "quadrupole_coupling_size_MHz": 24.7, "highest_NQR_line_MHz": 7.42}, "Pt1": {"Vzz_1e21_V_per_m2": 19.5, "asymmetry": 0.0, "Vzz_axis": "along c"}, "Pt2": {"Vzz_1e21_V_per_m2": 21.7, "asymmetry": 0.0, "Vzz_axis": "along c"}, "Pt3": {"Vzz_1e21_V_per_m2": -17.0, "asymmetry": 0.75, "Vzz_axis": "along c (towards a neighbouring Ga)"}, "Ga1": {"Vzz_1e21_V_per_m2": null}, "Ga2": {"Vzz_1e21_V_per_m2": -2.86, "asymmetry": 0.16, "isotope": "69Ga", "quadrupole_coupling_size_MHz": 11.8, "highest_NQR_line_MHz": 5.93}}}, "ground_state": {"method": "r²SCAN", "program": "dft", "energy_above_hull_meV_per_atom": 68, "magnetic_order": "antiferromagnetic"}, "notes_on_the_results": {"notes": ["In 10²¹ V/m², Vzz comes out as +0.15 (asymmetry 0.00) at Ga1. That isn't given as a value, since it changes much with the k-points.", "By Löwdin's projections in the DFT code, Pt1's d orbitals hold 9.05 electrons, and dxy + dx²−y² − (dxz + dyz)/2 − dz² is −0.08, with z along the axis of Vzz; Pt2's d orbitals hold 9.06 electrons, and dxy + dx²−y² − (dxz + dyz)/2 − dz² is −0.08, with z along the axis of Vzz; Pt3's d orbitals hold 9.10 electrons, and dxy + dx²−y² − (dxz + dyz)/2 − dz² is +0.04, with z along the axis of Vzz. These counts move charge from anions to cations, so they compare only between sites with like neighbours, and to about 0.03 electron. A positive imbalance makes Vzz more positive, but uneven p orbitals, which aren't counted, often outweigh it.", "The gradient at Pt1, Pt2 and Pt3 is what is left of large parts that cancel.", "At Ba, Mn and Ga2, a coarser mesh of k-points may change the gradient by up to a quarter, or by 0.04 × 10²¹ V/m² where it is small.", "We haven't compared a gradient at Pt1, Pt2 and Pt3 with measurement, so the known error doesn't cover it."]}, "run_times": {"this_property": ["r²SCAN single point with electric field gradients (20 atoms, 432 k-points, spin-polarised): 3.2 min on 16 vCPUs (Intel Xeon).", "r²SCAN single point with electric field gradients on a coarser k-mesh as a check (20 atoms, 216 k-points, spin-polarised): 5.8 min on 4 vCPUs (Intel Xeon).", "r²SCAN single point (20 atoms, 216 k-points, spin-polarised): 71 s on 16 vCPUs (AMD EPYC).", "Together these used 94 vCPU-minutes."]}}